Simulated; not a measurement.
{"formula": "Rb", "space_group": "I4_1/amd", "property": "Bader charges", "method": {"name": "r²SCAN, with Bader's analysis of the density", "program": "our DFT code", "known_error": "In our tests on over 100 crystals, our DFT code's and VASP's mean charges of an element differed by 0.01 e in the median, and by about 0.3 e at most, in perchlorates, where our DFT code's match a calculation with all the electrons."}, "notes": ["A Bader charge is not an oxidation state: in a salt it's usually smaller, and in an alloy it also counts how the atoms share the space.", "Our own script averages the atoms' charges, and gives any maximum of the density on a bond between two like atoms of a non-metal or metalloid to those atoms.", "Electrons between the atoms, as in an electride, count as an atom's unless the density has a maximum there."], "caution": "The crystal's structure or ground state is in some doubt; see the notes after the results.", "values": {"mean_charges_e": {"Rb": 0.0}, "mean_basin_volumes_Å3": {"Rb": 97.5}}, "structure": {"origin_choice": 2, "cell": {"a": 4.732, "c": 17.42}, "sites": [["Rb", "4a", 0, 0.75, 0.125]], "relaxed_in": "r²SCAN", "starting_structure": "a calculated one from the Materials Project"}, "ground_state": {"method": "r²SCAN", "program": "our DFT code", "energy_above_hull_meV_per_atom": 61, "magnetic_order": "none"}, "notes_on_the_results": {"notes": ["The remaining notes are on the crystal's structure and ground state.", "Another structure of this formula, a measured one (COD 9012877) in space group Im-3m, lies 61 meV per atom below the crystal."]}, "run_times": {"this_property": ["Our DFT code, r²SCAN single point with Bader charges (2 atoms, 1,125 k-points): 12 s on 4 vCPUs (AMD EPYC)."]}}